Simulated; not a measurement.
{"formula": "La12Fe6Bi", "space_group": "Im-3", "property": "orbital make-up of the electronic states", "method": {"name": "r²SCAN, with Löwdin's projections of the states", "program": "our DFT code", "known_error": "In our tests on 61 crystals, our DFT code and VASP agreed within 0.05 eV on a centre and 1 point on a share nine times in ten, but another choice of orbitals often changes a share by 10 to 60% of itself, and typically moves a centre by 0.1 eV, or by 0.3 for an early metal's d and 0.7 for a metal's p."}, "notes": ["Our DFT code projects the states on free atoms' orbitals, made orthogonal by Löwdin's method, and our own script averages over energy, so counts and shares are approximate.", "A shell's centre is the mean energy of the middle 80% of its filled states, over all its element's atoms, and its marks are the means around their 10% and 90% points. Its count includes its share of the bonds, so a formally empty shell has one too.", "Energies are from the Fermi level, and states are counted down to −12 eV, or −17 for La 5d, Bi 6s and Bi 6p. A shell may have gaps between its marks, so its centre is a mean and needn't be a level. Weight in a distant band can pull a mark far out, and the centre too.", "Densities of states are of both spins, and are converged to about 5%, except beside narrow peaks and in dips. Those at the Fermi level are averaged over about 0.1 eV, so beside a steep edge they take in its tail.", "The rest of the states lies in shells that aren't named, such as most elements' outer s, or in no orbital, as between the atoms. Most metals' empty p shells aren't projected on, so their neighbours' counts and shares take in part of that weight.", "The d shell of La is wide enough to take in part of the neighbours' states, so its weight in the filled states and at the Fermi level can be too high.", "The f shell of La is empty in the free atom, so its count is mixed in from other states, and its weight in the filled states and at the Fermi level depends much on the projection.", "These states are calculated without spin–orbit coupling, which would split Bi 6p.", "The remaining notes are on the crystal's structure and ground state.", "r²SCAN puts the magnetic metals Cr, Fe and Co too low in energy beside many of their compounds, so one that has been made can seem unstable, most of all where that element is among its competing phases.", "A non-collinear magnetic order, of which none was calculated, may be lower.", "r²SCAN can give a metal moments that are too large, or that the real one lacks, and can choose the wrong order."], "caution": "The crystal's structure or ground state is in some doubt; see the notes after the results.", "structure": {"cell": {"a": 10.367}, "sites": [["La", "24g", 0, 0.1971, 0.305], ["Fe", "12e", 0.1081, 0, 0.5], ["Bi", "2a", 0, 0, 0]], "relaxed_in": "r²SCAN", "starting_structure": "a guess, made by putting other elements into a known structure and scaling its cell"}, "values": {"filled_shells": {"La 5d": {"electrons_per_atom": 2.3, "centre_eV": -1.44, "lower_mark_eV": -3.1, "upper_mark_eV": -0.3}, "La 4f": {"electrons_per_atom": 0.1, "centre_eV": -1.13, "lower_mark_eV": -2.7, "upper_mark_eV": -0.2}, "Fe 3d": {"electrons_per_atom": 6.8, "centre_eV": -2.22, "lower_mark_eV": -3.5, "upper_mark_eV": -0.7}, "Bi 6s": {"electrons_per_atom": 1.7, "centre_eV": -10.91, "lower_mark_eV": -11.0, "upper_mark_eV": -10.5}, "Bi 6p": {"electrons_per_atom": 3.7, "centre_eV": -2.52, "lower_mark_eV": -3.1, "upper_mark_eV": -1.3}}, "states_at_the_fermi_level_per_eV_per_atom": 0.82, "mean_states_per_eV_per_atom_in_ranges_from_the_fermi_level": {"−1.5 to 0 eV": 1.17, "−0.3 to 0 eV": 0.82, "0 to 0.3 eV": 0.92, "0 to 1.5 eV": 1.48}, "shares_at_the_fermi_level_percent": {"La 5d": 57, "Fe 3d": 22, "La 4f": 6, "Bi 6p": 1, "the rest": 14}, "states_at_the_fermi_level_per_eV_per_atom_of_its_element": {"La 5d": 0.74, "La 4f": 0.076, "Fe 3d": 0.57, "Bi 6s": 0.027, "Bi 6p": 0.23}}, "ground_state": {"method": "r²SCAN", "program": "our DFT code", "energy_above_hull_meV_per_atom": 166, "magnetic_order": "ferrimagnetic", "kind_of_order_is_decided_in_this_method": false}, "notes_on_the_results": {"notes": ["Within 1.5 eV of the Fermi level the density of states, per eV and atom and averaged over about 0.1 eV, is highest (1.91) at +1.35 eV. Within 1.5 eV of the Fermi level it is lowest (0.79) at −0.10 eV.", "The remaining notes are on the crystal's structure and ground state.", "The magnetic order is undecided, since the lowest states are too close to rank with confidence.", "In its magnetic order, a distortion strains the crystal by up to 2.1% and shifts atoms by up to 0.10 Å, which is averaged out in the structure that is given."]}, "run_times": {"this_property": ["Our DFT code, r²SCAN single point with density of states (19 atoms, 5×5×5 k-mesh, 9×9×9 k-mesh for the density of states, spin-polarised): 8.0 min on 16 vCPUs (Intel Xeon)."]}}